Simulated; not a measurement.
{"formula": "Nd10S19", "space_group": "P4_2/n", "property": "point defect", "of": {"defect": "interstitial H"}, "method": {"name": "HSE06 supercell at one k-point, with the atoms held where r²SCAN left them after a search in PBEsol, and corrected for its size", "program": "VASP 6.6.1, with our DFT code for the band gap and the permittivities, and pydefect 0.10.1 for the correction", "known_error": "Hydrogen's levels were 0.09 eV from measured ones on average in eight semiconductors."}, "notes": ["Charges from +1 to −1 were calculated, in a supercell of 116 atoms whose images lie 12.7 Å apart. There, at one mean-value k-point, away from Γ, VASP relaxed twelve defect structures with PBEsol, and then, with r²SCAN, the best at each charge that the defect held. A relaxation stops, often at its first step in the second functional, once it is predicted to gain under 4 meV more in the first or 8 meV in the second, and that gain is counted. One that runs out of steps may have up to 50 meV left. The size correction (after Kumagai and Oba) uses a static permittivity of 15.8 to 18.9 by axis.", "Only its likeliest places were calculated, so a lower one may have been missed. Only the nearest neighbours are listed, so longer bonds may be left out.", "The remaining notes are on the crystal's structure and ground state.", "Nd is calculated as trivalent, with its 4f electrons held in the core, so their moment and levels are left out. Its PAW file is pslibrary's, regenerated with an added f projector that was set by agreement with VASP."], "caution": "Some of these results are doubtful; see the notes after them.", "structure": {"origin_choice": 2, "cell": {"a": 8.967, "c": 16.221}, "sites": [["Nd", "4e", 0.75, 0.25, 0.1142], ["Nd", "8g", 0.0408, 0.1517, 0.3774], ["Nd", "8g", 0.0557, 0.1455, 0.8973], ["S", "2a", 0.25, 0.25, 0.25], ["S", "4e", 0.75, 0.25, 0.4342], ["S", "8g", 0.0298, 0.6978, 0.2509], ["S", "8g", 0.049, 0.1517, 0.0737], ["S", "8g", 0.0532, 0.1482, 0.5619], ["S", "8g", 0.0779, 0.612, 0.7501]], "relaxed_in": "r²SCAN", "starting_structure": "a calculated one from the Materials Project"}, "values": {"host_band_gap_eV": 1.19, "stable_charges": [1, -1], "further_charges_may_be_stable": true, "transition_levels": [{"charges": "+1/-1", "above_valence_band_eV": 1.12, "below_conduction_band_eV": 0.07}]}, "ground_state": {"method": "r²SCAN", "program": "our DFT code", "energy_above_hull_meV_per_atom": 0, "magnetic_order_without_4f_moments": "none"}, "notes_on_the_results": {"notes": ["VASP then ran HSE06 on three of the defect's structures and on the perfect cell, with the atoms held. Those are the states that were stable in r²SCAN or might become so, and the hybrid hasn't tested any other charge. The valence-band top is the perfect cell's highest level, moved by r²SCAN's step from its k-point to the true top, and the gap of 1.2 eV is HSE06's by our DFT code. The 4f electrons of Nd are held in the core, so any band edge, level or trapping that they would bring is left out.", "As the Fermi level rises through the gap, the defect's charge goes from +1 to −1. (+1/−1) lies 1.12 eV above the valence-band top and 0.07 eV below the conduction-band bottom. It takes more than one electron at once, but there the charge 0 lies 0.05 eV higher by a hydrogen-like estimate, so near that a negative U isn't shown.", "Counting from the valence-band top, the study from r²SCAN's energies, in the same gap, has (+1/−1) at 1.13 eV.", "At a charge of +1, it has 1 S at 1.44 Å. At a charge of −1, it has 2 Nd at 2.08 to 2.12 Å.", "The level (+1/−1) lies so near the conduction-band bottom that the charge −1 may not be stable.", "The remaining notes are on the crystal's structure and ground state.", "At its size, the gap in r²SCAN is typically 20 to 40% too narrow, by our tests, and can be under half the real one."]}, "run_times": {"this_property": ["Our DFT code, r²SCAN single point (58 atoms, 8 k-points): 35 s on 4 vCPUs (AMD EPYC).", "Our DFT code, HSE06 single point (58 atoms, 4 k-points): 3.5 min on 32 vCPUs (AMD EPYC).", "Our DFT code, r²SCAN single point with band energies (58 atoms, 18 k-points, bands at 4 k-points): 19 s on 16 vCPUs (AMD EPYC).", "Our DFT code, r²SCAN DFPT Γ-point phonons, permittivity and Born charges with their ground state (58 atoms, 36 k-points, 144-point k-mesh for the field's response in a reduced basis): 18 min on one H100 GPU.", "pydefect, finite-size charge corrections, 14 runs: 2 to 3 s each on 4 vCPUs, summing to 29 s.", "Its runs, timed or not, include those on the perfect crystal, and the semilocal search for the defect's structures."]}}